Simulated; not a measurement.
{"formula": "Nd2Zr2O7", "space_group": "Fd-3m", "property": "band gap", "method": {"name": "HSE06, without phonons or spin–orbit coupling", "program": "our DFT code"}, "notes": ["Real 4f levels can lie within the gap, and absorb light below it.", "The remaining notes are on the crystal's structure and ground state.", "Nd is calculated as trivalent, with its 4f electrons held in the core, so their moment and levels are left out. Its PAW file is pslibrary's, regenerated with an added f projector that was set by agreement with VASP."], "caution": "The crystal's structure or ground state is in some doubt; see the notes after the results.", "values": {"band_gap_eV": 5.12, "gap_type": "indirect", "valence_top_at": "X", "conduction_bottom_at": "Γ", "least_direct_gap_eV": 5.17, "least_direct_gap_at": "Γ"}, "structure": {"origin_choice": 2, "cell": {"a": 10.709}, "sites": [["Nd", "16c", 0, 0, 0], ["Zr", "16d", 0.5, 0.5, 0.5], ["O", "8a", 0.125, 0.125, 0.125], ["O", "48f", 0.4157, 0.125, 0.125]], "relaxed_in": "r²SCAN", "starting_structure": "a measured one from the Crystallography Open Database"}, "ground_state": {"method": "r²SCAN", "program": "our DFT code", "energy_above_hull_meV_per_atom": 0, "band_gap_eV": 4.1, "magnetic_order_without_4f_moments": "none"}, "notes_on_the_results": {"notes": ["The remaining notes are on the crystal's structure and ground state.", "Learned potentials relaxed some other structures of this formula and put them higher, and DFT didn't calculate them, so one may still be lower."], "on_the_method": {"known_error": "In our tests on crystals other than halides to which it gave 4 to 6 eV, HSE06 missed 14 measured band gaps by 0.4 eV on average, nearly always too narrow, and 28 edges of absorption by as much, either way."}}, "run_times": {"this_property": ["Our DFT code, HSE06 single point with band energies (22 atoms, 16 k-points, bands at 2 k-points): 25 s on 16 vCPUs (AMD EPYC)."]}}